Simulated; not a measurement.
{"formula": "SrMg7Zn5", "space_group": "Imm2", "property": "orbital make-up of the electronic states", "method": {"name": "r²SCAN, with Löwdin's projections of the states", "program": "our DFT code", "known_error": "In our tests on 61 crystals, our DFT code and VASP agreed within 0.05 eV on a centre and 1 point on a share nine times in ten, but another choice of orbitals often changes a share by 10 to 60% of itself, and typically moves a centre by 0.1 eV, or by 0.3 for an early metal's d and 0.7 for a metal's p."}, "notes": ["Our DFT code projects the states on free atoms' orbitals, made orthogonal by Löwdin's method, and our own script averages over energy, so counts and shares are approximate.", "A shell's centre is the mean energy of the middle 80% of its filled states, over all its element's atoms, and its marks are the means around their 10% and 90% points. Its count includes its share of the bonds, so a formally empty shell has one too.", "In our tests against measurement (in arXiv:1505.05245 and arXiv:2007.11150), r²SCAN put the d states of Zn and Cd 1.6 to 3.2 eV too high.", "Energies are from the Fermi level, and states are counted down to −17 eV. A shell may have gaps between its marks, so its centre is a mean and needn't be a level. Weight in a distant band can pull a mark far out, and the centre too.", "Densities of states are of both spins, and are converged to about 5%, except beside narrow peaks and in dips. Those at the Fermi level are averaged over about 0.1 eV, so beside a steep edge they take in its tail.", "The empty d shell of Sr is projected on for the shares, and not for the counts.", "The d shell of Sr is wide enough to take in part of the neighbours' states, so its weight at the Fermi level can be too high."], "caution": "Some of these results are doubtful; see the notes after them.", "values": {"filled_shells": {"Zn 3d": {"electrons_per_atom": 10.0, "centre_eV": -7.5, "lower_mark_eV": -7.8, "upper_mark_eV": -7.2}}, "states_at_the_fermi_level_per_eV_per_atom": 0.3, "mean_states_per_eV_per_atom_in_ranges_from_the_fermi_level": {"−1.5 to 0 eV": 0.39, "−0.3 to 0 eV": 0.41, "0 to 0.3 eV": 0.31, "0 to 1.5 eV": 0.31}, "shares_at_the_fermi_level_percent": {"Sr 4d": 23, "Zn 3d": 1, "the rest": 76}, "states_at_the_fermi_level_per_eV_per_atom_of_its_element": {"Sr 4d": 0.92, "Zn 3d": 0.005}}, "structure": {"cell": {"a": 5.462, "b": 9.682, "c": 9.788}, "sites": [["Sr", "2a", 0, 0, 0], ["Mg", "2a", 0, 0, 0.3419], ["Mg", "2a", 0, 0, 0.644], ["Mg", "2b", 0, 0.5, 0.2702], ["Mg", "4d", 0, 0.2899, 0.4979], ["Mg", "4d", 0, 0.3502, 0.99], ["Zn", "2b", 0, 0.5, 0.7142], ["Zn", "8e", 0.2489, 0.2559, 0.7455]], "relaxed_in": "r²SCAN", "starting_structure": "a calculated one from the Alexandria database"}, "ground_state": {"method": "r²SCAN", "program": "our DFT code", "energy_above_hull_meV_per_atom": 10, "magnetic_order": "none"}, "notes_on_the_results": {"notes": ["Within 1.5 eV of the Fermi level the density of states, per eV and atom and averaged over about 0.1 eV, is highest (0.45) at −0.25 eV. Within 1.5 eV of the Fermi level it is lowest (0.26) at +0.45 eV.", "The rest of the states lies in shells that aren't named, such as most elements' outer s, or in no orbital, as between the atoms. At the Fermi level it is so large that the named shells are a poor description. Most metals' empty p shells aren't projected on, so their neighbours' counts and shares take in part of that weight."]}, "run_times": {"this_property": ["Our DFT code, r²SCAN single point with density of states, 2 runs (13 atoms, 8×8×8 k-mesh, 14×14×14 k-mesh for the density of states): 99 s to 2.2 min each on 16 vCPUs (AMD EPYC).", "Of these, the runs added for the analysis of the shells (methods run: r²SCAN) used 26 vCPU-minutes.", "Of these, the runs added for the analysis of the Fermi level (methods run: r²SCAN) used 36 vCPU-minutes.", "A calculation may also rest on runs that weren't added for it."]}}